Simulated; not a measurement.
{"formula": "Sr2CdTeO6", "space_group": "P2_1/c", "property": "electronic permittivity and Born charges", "method": {"name": "HSE06 perturbation theory, with the ions held, on the structure from r²SCAN", "program": "dft", "known_error": "In our tests of HSE06 on 19 crystals without moments, the electronic permittivity was typically 2% from the measured one, and at worst 35% too low."}, "notes": ["The indices and the reflectance, at normal incidence, hold well below the gap and above the vibrations, and the polarisability is by Clausius and Mossotti's relation. A single permittivity is a mean over directions, and the single index and the reflectance follow from the mean electronic permittivity. The principal indices are listed lowest first, and the birefringence is their spread.", "Tensors have x along a and y in the plane of a and b, and a Born tensor is that of the atom at its site's listed position, with a row for each direction of the field. An element's sites are numbered in the structure's order.", "The structure's stability wasn't tested in HSE06.", "The values leave out spin–orbit coupling.", "The remaining notes are on the crystal's structure and ground state.", "The gap in r²SCAN is typically 20 to 30% too narrow, by our tests."], "values": {"electronic_permittivity": 3.66, "refractive_index": 1.91, "principal_refractive_indices": [1.909, 1.913, 1.917], "birefringence": 0.008, "reflectance_below_the_gap": 0.098, "electronic_polarisability_Å3_per_formula_unit": 15.5, "electronic_permittivity_tensor": [[3.67, 0, 0.01], [0, 3.66, 0], [0.01, 0, 3.65]], "born_charges_e": [{"site": "Sr", "mean": 2.5, "tensor": [[2.55, 0.11, 0.05], [0.14, 2.5, 0.01], [-0.03, 0.06, 2.47]]}, {"site": "Cd", "mean": 2.68, "tensor": [[2.66, 0.12, -0.17], [-0.08, 2.69, 0.03], [0.13, 0.05, 2.68]]}, {"site": "Te", "mean": 5.02, "tensor": [[5.0, 0.25, 0.38], [-0.17, 5.02, -0.05], [-0.27, -0.12, 5.03]]}, {"site": "O1", "mean": -2.11, "tensor": [[-2.43, 0.49, -0.14], [0.58, -2.17, 0.07], [-0.08, 0.04, -1.74]]}, {"site": "O2", "mean": -2.12, "tensor": [[-2.1, -0.56, -0.19], [-0.51, -2.51, -0.22], [-0.11, -0.19, -1.75]]}, {"site": "O3", "mean": -2.12, "tensor": [[-1.84, 0.04, 0.17], [0.1, -1.68, 0.09], [0.28, 0.11, -2.83]]}]}, "structure": {"cell": {"a": 5.77, "b": 5.847, "c": 10.006, "beta": 125.3}, "sites": [["Sr", "4e", 0.2409, 0.0397, 0.7494], ["Cd", "2a", 0, 0, 0], ["Te", "2d", 0.5, 0, 0.5], ["O", "4e", 0.1927, 0.1903, 0.4613], ["O", "4e", 0.2685, 0.7318, 0.4544], ["O", "4e", 0.351, 0.0253, 0.2711]], "relaxed_in": "r²SCAN", "starting_structure": "a calculated one from the Open Quantum Materials Database"}, "ground_state": {"method": "r²SCAN", "program": "dft", "energy_above_hull_meV_per_atom": 0, "magnetic_order": "none"}, "run_times": {"this_property": ["HSE06 single point (20 atoms, 18 k-points): 15 s on 16 vCPUs (AMD EPYC).", "HSE06 DFPT permittivity and Born charges with their ground state (20 atoms, 18 k-points, further k-points of its own for the field's response): 2.0 min on 16 vCPUs (AMD EPYC).", "Together these used 36 vCPU-minutes."]}}